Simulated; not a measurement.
{"formula": "Cu2BeGeTe4", "space_group": "I-4", "property": "lattice thermal conductivity", "of": {"temperature_K": 300}, "method": {"name": "the phonons' Boltzmann equation with three-phonon, four-phonon and isotope scattering, and wave-like tunnelling between branches, on forces from r²SCAN+rVV10", "program": "The DFT code, phono3py 4.13 and FourPhonon 1.3, with our own scripts for the force constants", "known_error": "In our test of r²SCAN near 300 K on 44 crystals that are bonded in three dimensions, it lay typically 13% above single crystals' measured values and 50% above polycrystals', and one in ten was off by a factor of 2."}, "notes": ["The crystal is taken as perfectly ordered, and any mixing of its elements on one kind of site, as in a solid solution, would usually lower the conductivity, and greatly if their masses differ widely.", "The conductivity is a mean over directions, for the perfect lattice as it is at 0 K, whether or not that survives to this temperature.", "The force constants were fitted to the forces in 178 randomly displaced supercells, with Born charges found by perturbation theory with r²SCAN.", "The strongest bonds set the cubic forces' share, which says little of a loosely held atom.", "The carriers' medians are weighted by the heat that each mode carries, and that of the free path needn't be the product of the other two. These medians follow whichever modes still carry the heat, so more scattering can raise them.", "Branches are counted from the lowest at each wavevector.", "The phonons' mesh has 1,210 wavevectors, and a listed mode's share of the heat is that of all its equivalent wavevectors together. The modes nearest Γ also stand for the longer waves that the mesh misses, so their shares, and those of the lowest frequencies, depend on the mesh.", "The grains' walls are taken to scatter every phonon. The values by axis within one grain have the bulk crystal's tunnelling.", "An element's sites are numbered in the order in which the structure lists them.", "Wavevectors q are in the reciprocal axes of the conventional cell.", "The values leave out spin–orbit coupling.", "The remaining notes are on the crystal's structure and ground state.", "r²SCAN+rVV10 puts Cu's and Ag's filled d levels too high, so such a compound's gap is typically 0.6 to 1.1 eV too narrow, and can close.", "With spin–orbit coupling a gap in r²SCAN+rVV10 is usually too narrow, so it needn't be nearer the real one than the gap without."], "values": {"conductivity_W_per_m_K": 13, "conductivity_by_axis_W_per_m_K": {"a": 13, "b": 13, "c": 12}, "isotopically_pure_conductivity_W_per_m_K": 13, "conductivity_in_100_nm_grains_W_per_m_K": 5.0, "conductivity_by_axis_within_one_100_nm_grain_W_per_m_K": {"a": 5.4, "b": 5.4, "c": 4.2}, "frequency_below_which_heat_is_carried_in_100_nm_grains_cm-1": {"50%": 52, "90%": 97}, "percent_of_heat_by_the_lowest_three_branches_in_100_nm_grains": 59, "lattice_thermal_diffusivity_mm2_per_s": 8.2, "isochoric_heat_capacity_MJ_per_m3_K": 1.53, "heat_carriers": {"median_free_path_nm": 170, "median_speed_km_per_s": 2.0, "median_lifetime_ps": 70, "percent_of_heat_capacity_that_carries_half_the_heat": 0.87}, "frequency_below_which_heat_is_carried_cm-1": {"50%": 36, "90%": 76}, "percent_of_heat_by_frequency_cm-1": {"0 to 20": 26, "20 to 30": 15, "30 to 40": 16, "40 to 50": 16, "50 to 60": 9, "60 to 70": 6, "70 to 80": 6, "80 to 90": 2, "90 to 100": 2, "over 100": 4}, "percent_of_heat_by_branch": {"1": 33, "2": 25, "3": 22, "4": 2, "5": 5, "6": 4, "7 to 24": 9}, "modes_that_carry_the_most_heat": [{"branch": 3, "at": "q = (1/11, 0, 0)", "equivalent_wavevectors": 4, "frequency_cm-1": 20, "speed_km_per_s": 3.8, "lifetime_ps": 360, "percent_of_heat": 5.1}, {"branch": 1, "at": "q = (1/11, 0, 0)", "equivalent_wavevectors": 4, "frequency_cm-1": 13, "speed_km_per_s": 2.5, "lifetime_ps": 640, "percent_of_heat": 3.9}, {"branch": 3, "at": "q = (0, 0, 1/5)", "equivalent_wavevectors": 2, "frequency_cm-1": 22, "speed_km_per_s": 3.8, "lifetime_ps": 400, "percent_of_heat": 3.1}, {"branch": 1, "at": "q = (1/11, 0, 1/5)", "equivalent_wavevectors": 8, "frequency_cm-1": 14, "speed_km_per_s": 1.8, "lifetime_ps": 480, "percent_of_heat": 2.8}, {"branch": 2, "at": "q = (1/11, 0, 1/5)", "equivalent_wavevectors": 8, "frequency_cm-1": 20, "speed_km_per_s": 2.5, "lifetime_ps": 220, "percent_of_heat": 2.4}, {"branch": 3, "at": "q = (1/11, 0, 1/5)", "equivalent_wavevectors": 8, "frequency_cm-1": 32, "speed_km_per_s": 4.0, "lifetime_ps": 81, "percent_of_heat": 2.3}, {"branch": 2, "at": "q = (1/11, 0, 0)", "equivalent_wavevectors": 4, "frequency_cm-1": 13, "speed_km_per_s": 2.5, "lifetime_ps": 360, "percent_of_heat": 2.2}, {"branch": 1, "at": "q = (0, 0, 1/5)", "equivalent_wavevectors": 2, "frequency_cm-1": 15, "speed_km_per_s": 2.5, "lifetime_ps": 580, "percent_of_heat": 1.9}], "heat_capacity_weighted_anharmonic_linewidth_percent_of_frequency": 0.94, "cubic_forces_at_classical_thermal_displacements_percent_of_harmonic": 20, "four_phonon_percent_of_heat_carrying_phonons_scattering": 13, "tunnelling_percent_of_conductivity": 0}, "structure": {"cell": {"a": 5.898, "c": 11.605}, "sites": [["Cu", "2a", 0, 0, 0], ["Cu", "2c", 0, 0.5, 0.25], ["Be", "2b", 0, 0, 0.5], ["Ge", "2d", 0, 0.5, 0.75], ["Te", "8g", 0.2371, 0.2484, 0.3821]], "relaxed_in": "r²SCAN+rVV10", "starting_structure": "a calculated one, made by putting other elements into a structure from the Materials Project or the Crystallography Open Database and relaxing it with the learned potential PET-OMat"}, "ground_state": {"method": "r²SCAN+rVV10", "program": "dft", "energy_above_hull_meV_per_atom": 10, "magnetic_order": "none"}, "notes_on_the_results": {"notes": ["The conductivity would be 17% higher without four-phonon scattering, and 1% lower in the relaxation-time approximation.", "Our own correction for the longest sound waves, which phono3py's mesh samples poorly, gives 13% of the conductivity.", "By the fitted force constants, the lowest optical mode at Γ is 61 cm⁻¹, moving the atoms mostly perpendicular to c, with 60% of its kinetic energy on Te and 34% on Cu (19% on Cu1 and 15% on Cu2); and the lowest mode of the waves that double the cell, at q = (1/2, 1/2, 0), is 47 cm⁻¹, with 68% of its kinetic energy on Te and 29% on Cu (23% on Cu1).", "A separate calculation of its harmonic spectrum, by frozen waves, found no imaginary mode at its own wavevectors."]}, "run_times": {"this_property": ["Drawing of randomly displaced supercells: 1 s on 4 vCPUs (AMD EPYC).", "r²SCAN+rVV10 single point, 182 runs: from 16 s (24 atoms, 36 k-points) to 92 s (40 atoms, 60 k-points) on 16 vCPUs, summing to 94 min.", "r²SCAN DFPT permittivity and Born charges with their ground state (8 atoms, 200 k-points, further k-points of its own for the field's response): 1.8 min on 16 vCPUs (AMD EPYC).", "phono3py and FourPhonon, phonon Boltzmann transport with three-phonon scattering and randomly sampled four-phonon processes, after a fit of force constants to given forces (8 atoms, 1,210 three-phonon q-points): 2.5 min on 16 vCPUs (Intel Xeon).", "Together these used 26 vCPU-hours."]}}